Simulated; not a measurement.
{"formula": "PuB2O6", "space_group": "C2", "property": "one free layer's structure and bands, and the energy to peel it off the crystal", "method": {"name": "r²SCAN+rVV10, with HSE06 for the gap that is marked so", "program": "dft", "known_error": "Layers with moments or a Hubbard U are all but untested against measurement, and in our tests of r²SCAN+rVV10 on others its exfoliation energies lay within the wide scatter of measurements for three crystals and 35% under the one measurement for a fourth, the gaps of 11 monolayers were on average a fifth narrower than tunnelling spectra give on a substrate (which itself narrows them), and the ionisation energies of three dichalcogenides were within 0.15 eV of the usual values on a substrate, so that with the narrow gaps their affinities came out 0.4 to 0.6 eV too large, while wide-gap BN's ionisation energy was 1.5 eV too small. Those tests were all without HSE06."}, "notes": ["The f electrons may fill other orbitals in each run in HSE06 or with spin–orbit coupling, which isn't checked, so those gaps are less sure.", "The layer's other figures leave out spin–orbit coupling.", "The free layer keeps the order of spins that it has within the crystal, and no other was tried.", "The shortest contact between the crystal's layers is B–O.", "The layer was relaxed with about 14 Å of vacuum between its images, keeping its symmetry, and wasn't tested for distortions or unstable vibrations. Its cell is converged to about 0.3% by its stress, with any steps made between relaxations in fixed cells.", "The space group and the ground state are the bulk crystal's, as are the sizes of the errors in the later notes, though their warnings about the method hold for the layer too.", "The remaining notes are on the crystal's structure and ground state.", "A partly filled 5f shell has several states in r²SCAN, and a calculation can end in one that is up to 0.1 eV per atom above the lowest, with another gap and another ranking of the magnetic orders.", "r²SCAN puts the filled 5f levels of plutonium too high and the empty ones too low, so the real gap may be much wider than r²SCAN's, as it was by 1.5 to 2 eV in our tests of three dioxides.", "r²SCAN+rVV10 can choose the wrong magnetic order, or give one to a crystal that really has none."], "caution": "Some of these results are doubtful; see the notes after them.", "values": {"exfoliation_energy_meV_per_Å2": 19.0, "exfoliation_energy_meV_per_atom": 55, "layer_band_gap_eV": 1.55, "layer_gap_is_direct": true, "layer_valence_top_at": "Γ", "layer_conduction_bottom_at": "Γ", "layer_band_gap_hse06_eV": 3.6, "layer_band_gap_with_spin_orbit_eV": 1.5, "layer_ionisation_energy_eV": 7.63, "layer_electron_affinity_eV": 6.08, "layer_magnetic_order": "ferromagnetic", "layer_net_moment_μB_per_formula_unit": 2.0, "layer_thickness_between_outermost_nuclei_Å": 3.46, "layer_strain_when_freed_percent": {"least": 0.5, "greatest": 0.6}, "layer_spacing_in_the_crystal_Å": 4.37, "shortest_contact_between_layers_Å": 2.68}, "structure": {"free_layer": {"layer_group_in_its_standard_setting": "c211", "cell": {"a": 4.193, "b": 6.618, "gamma": 108.47}, "columns": ["element", "x", "y", "height_Å", "moment_within_its_sphere_μB"], "atoms": [["Pu", 0.9999, 0.0, 0.0, 1.62], ["B", 0.6004, 0.3966, -0.031, 0.0], ["B", 0.2037, 0.6034, 0.031, 0.0], ["O", 0.9943, 0.9839, -1.728, -0.11], ["O", 0.61, 0.1993, -0.087, -0.01], ["O", 0.2794, 0.4154, -0.02, 0.0], ["O", 0.8641, 0.5846, 0.02, 0.0], ["O", 0.4107, 0.8007, 0.087, -0.01], ["O", 0.0105, 0.0162, 1.728, -0.11]], "relaxed_in": "r²SCAN+rVV10"}, "bulk_crystal": {"cell": {"a": 10.388, "b": 4.17, "c": 5.562, "beta": 109.21}, "sites": [["Pu", "2a", 0, 0, 0], ["B", "4c", 0.2002, 0.6007, 0.3951], ["O", "4c", 0.1007, 0.4912, 0.1953], ["O", "4c", 0.1017, 0.997, 0.8059], ["O", "4c", 0.2152, 0.9314, 0.4013]], "relaxed_in": "r²SCAN+rVV10", "starting_structure": "a guess, made by putting other elements into another crystal's structure, and relaxing or resizing it with learned potentials"}}, "ground_state": {"method": "r²SCAN+rVV10", "program": "dft", "energy_above_hull_meV_per_atom": 0, "magnetic_order": "ferromagnetic", "kind_of_order_is_decided_in_this_method": false}, "notes_on_the_results": {"notes": ["Where the edges lie is less sure than the gap, since other valleys may come close.", "In HSE06, by the DFT code, at the same positions and without spin–orbit coupling, the layer's gap is 3.60 eV. The crystal's gap in HSE06 is 3.35 eV.", "In the DFT code's r²SCAN+rVV10, the layer's gap is 1.50 eV with spin–orbit coupling and 1.55 eV without. The run with the coupling was started with the spins along the layer's normal.", "The layer keeps about the crystal's gap, which suggests that its f electrons fill the same orbitals. If they don't, the exfoliation energy may be far off.", "The remaining notes are on the crystal's structure and ground state.", "The ground state's moments on plutonium are the spins alone, without the orbital moments that spin–orbit coupling brings. The real moments on plutonium, and their order, may be quite different, or they may vanish.", "The magnetic order is undecided, since the lowest states are too close to rank with confidence."]}, "run_times": {"this_property": ["r²SCAN+rVV10 single point, 6 runs (9 atoms, 252 k-points, spin-polarised): 17 to 30 s each on 16 vCPUs (AMD EPYC), summing to 2.5 min.", "r²SCAN+rVV10 single point, 2 runs (9 atoms, 36 k-points, spin-polarised, cell with vacuum): 3.1 to 4.5 min each on 4 vCPUs (Intel Xeon).", "r²SCAN+rVV10 relaxation in a fixed cell, 4 runs (9 atoms, 36 k-points, spin-polarised, cell with vacuum): from 87 s (6 steps) to 1.9 min (7 steps) on 16 vCPUs (AMD EPYC), summing to 6.3 min.", "r²SCAN+rVV10 single point with band energies, 4 runs (9 atoms, 36 k-points, spin-polarised, cell with vacuum): from 36 s (bands at 12 k-points) to 85 s (bands at 47 k-points) on 16 vCPUs, summing to 3.3 min.", "r²SCAN+rVV10 single point with band energies (9 atoms, 15 k-points, bands at 9 k-points, spin-polarised, cell with vacuum): 72 s on 4 vCPUs (AMD EPYC).", "HSE06 single point with band energies, 4 runs (9 atoms, bands at 1 k-point, spin-polarised): from 93 s to 6.9 min (both of those: 60 k-points) on 16 vCPUs (AMD EPYC), summing to 16 min.", "PBEsol+U single point, 5 runs (9 atoms, spin-polarised): from 4 s (30 k-points) to 30 s (12 k-points, cell with vacuum) on 4 vCPUs, summing to 96 s.", "PBEsol+U search for the lowest filling of the orbitals, 2 runs (9 atoms, spin-polarised, light settings): 14 s (30 k-points) and 65 s (12 k-points, cell with vacuum) on 4 vCPUs (AMD EPYC).", "r²SCAN+rVV10+SOC single point with band energies (9 atoms, 15 k-points, bands at 9 k-points, cell with vacuum): 2.1 min on 16 vCPUs (Intel Xeon).", "Together these used 8.9 vCPU-hours."]}}